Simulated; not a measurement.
{"formula": "Rb4CuGe2O7", "space_group": "P-1", "property": "Bader charges", "method": {"name": "r²SCAN+U (U = 3 eV on Cu), with Bader's analysis of the density", "program": "our DFT code", "known_error": "In our tests on over 100 crystals, our DFT code's and VASP's mean charges of an element differed by 0.01 e in the median, and by about 0.3 e at most, in perchlorates, where our DFT code's match a calculation with all the electrons."}, "notes": ["Sites are numbered by element in the order of the structure's list, and are given only where an element's atoms differ by 0.05 e or more.", "A Bader charge is not an oxidation state: in a salt it's usually smaller, and in an alloy it also counts how the atoms share the space.", "Our own script averages the atoms' charges, and gives any maximum of the density on a bond between two like atoms of a non-metal or metalloid to those atoms.", "The remaining notes are on the crystal's structure and ground state.", "In our tests on ten oxides and oxychlorides of divalent Cu, the gap in r²SCAN with a U missed measured ones by 0.4 eV on average, and was from 1.0 too narrow to 0.4 too wide.", "r²SCAN+U can choose the wrong magnetic order, or give one to a crystal that really has none."], "values": {"mean_charges_e": {"Rb": 0.86, "Cu": 1.06, "Ge": 2.38, "O": -1.32}, "charges_of_unlike_sites_e": {"O1": -1.4, "O2": -1.29, "O3": -1.35, "O4": -1.3}, "mean_basin_volumes_Å3": {"Rb": 26.7, "Cu": 14.8, "Ge": 8.3, "O": 18.1}}, "structure": {"cell": {"a": 6.35, "b": 7.26, "c": 7.279, "alpha": 114.88, "beta": 107.02, "gamma": 99.11}, "sites": [["Rb", "2i", 0.1888, 0.7772, 0.4207], ["Rb", "2i", 0.4452, 0.7252, 0.9536], ["Cu", "1a", 0, 0, 0], ["Ge", "2i", 0.271, 0.2697, 0.4236], ["O", "1h", 0.5, 0.5, 0.5], ["O", "2i", -0.0031, 0.7405, 0.7505], ["O", "2i", 0.2864, 0.2612, 0.6589], ["O", "2i", 0.3025, 0.0456, 0.2181]], "relaxed_in": "r²SCAN+U (U = 3 eV on Cu)", "starting_structure": "a calculated one from the Open Quantum Materials Database"}, "ground_state": {"method": "r²SCAN+U", "program": "our DFT code", "energy_above_hull_meV_per_atom": 17, "magnetic_order": "antiferromagnetic"}, "notes_on_the_results": {"notes": ["The basins leave out 4% of the cell, where the density is under 0.001 electrons per bohr³."]}, "run_times": {"this_property": ["Our DFT code, r²SCAN+U single point with Bader charges (28 atoms, 90 k-points, spin-polarised): 83 s on 16 vCPUs (Intel Xeon)."]}}